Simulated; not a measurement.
{"formula": "Ca3Ag2Zn4", "space_group": "C2/m", "property": "relaxed structure and formation energy", "method": {"name": "r²SCAN", "program": "dft", "known_error": "On alloys and other crystals with few anions or none in our tests, it missed measured formation enthalpies by 0.05 eV per atom and volumes by 1.5% on average. Its competing phases and elements may have used any of our builds. Put on one zero, their energies agreed within 0.13 meV per atom in nine of ten, but about one magnetic run in fifty ended in another state."}, "notes": ["A learned potential took the relaxation's first steps, and DFT finished it. No distortion of lower symmetry was looked for, except any that an order of spins or orbitals brings, so the crystal may be unstable against one.", "The hull is built from a list of measured and predicted phases of these elements, in the same method. Most of those were relaxed by a learned potential and then loosely by DFT, which in a few left the potential's cell as it was.", "In our tests the cohesive energies of 22 transition metals missed by 0.4 eV per atom on average, and a compound carries its elements' errors in proportion.", "The states at the Fermi level are averaged over about 0.1 eV.", "A label such as Ca1 counts that element's sites, in the structure's order.", "The formation energy is relative to fcc Ca, fcc Ag and hcp Zn.", "Our list of phases has no other structure of this formula, so none was compared."], "structure": {"cell": {"a": 10.864, "b": 4.525, "c": 8.644, "beta": 109.66}, "sites": [["Ca", "2a", 0, 0, 0], ["Ca", "4i", 0.3301, 0, 0.3345], ["Ag", "4i", 0.3921, 0, 0.7266], ["Zn", "4i", 0.0492, 0, 0.3875], ["Zn", "4i", 0.2744, 0, 0.9491]], "relaxed_in": "r²SCAN", "before_relaxation": {"source": "a calculated one from the Alexandria database", "space_group": "C2/m", "cell": {"a": 10.996, "b": 4.543, "c": 8.786, "beta": 110.41}, "sites": [["Ca", "2a", 0, 0, 0], ["Ca", "4i", 0.329, 0, 0.337], ["Ag", "4i", 0.3946, 0, 0.7285], ["Zn", "4i", 0.0471, 0, 0.3863], ["Zn", "4i", 0.2753, 0, 0.9473]]}}, "values": {"formation_energy_eV_per_atom": -0.278, "energy_above_hull_meV_per_atom": 29, "cohesive_energy_eV_per_atom": 2.26, "band_gap_eV": 0.0, "states_at_fermi_level_per_eV_per_atom": 0.57, "unenhanced_sommerfeld_coefficient_mJ_per_K2_per_mol_of_atoms": 1.34, "density_g_per_cm3": 4.96, "volume_Å3_per_atom": 22.23, "magnetic_order": "none", "dimensions_of_bonding": 3, "is_polar": false, "nearest_neighbours_Å": {"Zn–Zn": 2.52, "Ag–Zn": 2.63, "Ca–Zn": 3.16}, "neighbours": {"Ca1": "8 Zn (2 at 3.16, 2 at 3.21 and 4 at 3.25 Å), 4 Ag at 3.20 Å and 2 Ca at 3.77 Å", "Ca2": "8 Zn at 3.18 to 3.25 Å, 4 Ag (2 at 3.22, 1 at 3.23 and 1 at 3.24 Å) and 2 Ca at 3.77 and 3.84 Å", "Ag": "3 Zn (2 at 2.63 and 1 at 2.64 Å) and 6 Ca at 3.20 to 3.24 Å", "Zn1": "1 Zn at 2.52 Å, 2 Ag at 2.63 Å and 6 Ca at 3.20 to 3.24 Å", "Zn2": "2 Zn at 2.55 Å, 1 Ag at 2.64 Å and 6 Ca (1 at 3.16, 1 at 3.18 and 4 at 3.25 Å)"}, "lowest_mixture_of_other_formulas": [{"formula": "CaZn2", "space_group": "Imma", "share_of_atoms": 0.556, "formation_energy_eV_per_atom": -0.318, "structure_is_from": "the Materials Project"}, {"formula": "Ca2Ag3Zn", "space_group": "Cm", "share_of_atoms": 0.444, "formation_energy_eV_per_atom": -0.294, "structure_is_from": "OQMD"}], "energy_above_that_mixture_meV_per_atom": 29}, "notes_on_the_results": {"notes": ["No lower state came from starting with parallel or opposed spins."]}, "run_times": {"relaxation_and_ground_state": ["The learned potential PET-MAD, first guess at the structure, which DFT may not use (9 atoms): 10 s on 4 vCPUs (Intel Xeon).", "r²SCAN single point, 3 runs (9 atoms): from 12 s (192 k-points, light settings) to 18 s (180 k-points, light settings) on 4 vCPUs, summing to 47 s.", "r²SCAN single point, 10 runs: from 7 s (9 atoms, 180 k-points, spin-polarised, light settings) to 27 s (18 atoms, 96 k-points, spin-polarised, light settings) on 16 vCPUs (AMD EPYC), summing to 2.4 min.", "r²SCAN relaxation, 2 runs (9 atoms, 5 steps): 13 s (192 k-points) and 24 s (480 k-points) on 16 vCPUs (AMD EPYC).", "r²SCAN single point with band energies (9 atoms, 240 k-points, bands at 264 k-points): 18 s on 16 vCPUs (AMD EPYC).", "Together these used 57 vCPU-minutes."]}}